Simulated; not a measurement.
{"formula": "SrV3O7", "space_group": "Pnma", "property": "vacancy", "of": {"defect": "V vacancy", "charge": 0}, "method": {"name": "r²SCAN+U (U = 1 eV on V) supercell, relaxed in a fixed cell", "program": "dft"}, "notes": ["Those differ slightly, which adds to the error of any difference between the runs, and can by itself fail a check.", "Only the neutral defect was calculated, though in a crystal with a gap a charged one may cost less.", "An element's sites are numbered in the order in which the structure lists them.", "The remaining notes are on the crystal's structure and ground state.", "r²SCAN+U can choose the wrong magnetic order, or give one to a crystal that really has none.", "A U can give moments to a compound with one d electron that really has none, as it does the metal SrVO₃, and VO₂, whose ions really pair."], "structure": {"cell": {"a": 10.928, "b": 10.469, "c": 5.28}, "sites": [["Sr", "4c", 0.0726, 0.25, 0.2201], ["V", "4c", 0.2929, 0.25, 0.7257], ["V", "8d", 0.1897, 0.5178, 0.7308], ["O", "4c", 0.4414, 0.25, 0.7173], ["O", "8d", 0.0457, 0.5518, 0.7413], ["O", "8d", 0.2272, 0.1201, 0.4919], ["O", "8d", 0.2314, 0.1203, 0.9649]], "relaxed_in": "r²SCAN+U (U = 1 eV on V)", "starting_structure": "a calculated one from the Materials Project"}, "values": {"formation_energy_with_its_atom_put_in_its_element_eV": null, "element_as": null, "change_of_net_moment_muB": null}, "ground_state": {"method": "r²SCAN+U", "program": "dft", "energy_above_hull_meV_per_atom": 10, "magnetic_order": "antiferromagnetic"}, "notes_on_the_results": {"notes": ["Its energy isn't settled. Of the 50 atoms over 5.0 Å away, it moves 1 by more than the 0.5 Å that is allowed. The largest such move is Sr's 0.61 Å, so the supercell may be too small for it, or the crystal unstable. In a supercell of 88 atoms that repeats every 10.6 Å, the calculation gave 5.39 eV for the vacancy on V2, against V's fitted energy. The cell's net moment changed by 1.00 μB. A lone vacancy's energy in this crystal may be very different, so nothing here counts as a value. A learned potential (PET-OMat) gave DFT its first guess. Three further starting structures for DFT, on one of the sites, had a new bond or two between the vacancy's anions. Those gave no clearly lower form."]}, "run_times": {"this_property": ["The learned potential PET-OMat, relaxations of a supercell with a vacancy (87 atoms, 2 defect positions): 5.2 min on 16 vCPUs (Intel Xeon).", "r²SCAN+U relaxation in a fixed cell, 21 runs (6 k-points, spin-polarised): from 2.6 min (88 atoms, 7 steps) to 13 min (87 atoms, 24 steps) on 16 vCPUs (AMD EPYC), summing to 2.4 h.", "r²SCAN+U single point, 5 runs (spin-polarised): from 19 s (44 atoms, 12 k-points) to 3.5 min (87 atoms, 3×3×3 k-mesh) on 16 vCPUs (AMD EPYC), summing to 11 min.", "r²SCAN+U relaxation in a fixed cell (87 atoms, 6 k-points, spin-polarised, 14 steps): 27 min on 16 vCPUs (AMD EPYC).", "Together these used 49 vCPU-hours.", "Its runs, timed or not, include those on the perfect crystal, but not any shared ones behind its element's energy."]}}